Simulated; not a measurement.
{"formula": "Zr12Co6In", "space_group": "Im-3", "property": "electric field gradients and quadrupole couplings", "method": {"name": "r²SCAN", "program": "dft", "known_error": "In our tests on 74 crystals, 83 quadrupole couplings of various elements lay typically 10% from the measured ones, and within 25% four times in five, though small ones can be far off."}, "notes": ["The gradients are for atoms at rest. Vzz is the tensor's principal value of largest size. A coupling is the size of eQVzz/h, for the isotope's tabulated quadrupole moment Q (Stone, IAEA, INDC(NDS)-0833, 2021).", "Spin–orbit coupling is left out, which can move the gradients at and beside In. In our tests it moved some heavy elements' by next to nothing, and Bi's in Bi₂Se₃ by over half.", "The remaining notes are on the crystal's structure and ground state.", "r²SCAN puts the magnetic metals Cr, Fe and Co too low in energy beside many of their compounds, so one that has been made can seem unstable, most of all where that element is among its competing phases."], "caution": "Some of these results are doubtful; see the notes after them.", "structure": {"cell": {"a": 9.009}, "sites": [["Zr", "24g", 0, 0.1862, 0.3037], ["Co", "12e", 0.1376, 0, 0.5], ["In", "2a", 0, 0, 0]], "relaxed_in": "r²SCAN", "starting_structure": "a calculated one from the Alexandria database"}, "values": {"sites": {"Zr": {"Vzz_1e21_V_per_m2": -5.67, "asymmetry": 0.11, "isotope": "91Zr", "quadrupole_coupling_size_MHz": 24.2, "highest_NQR_line_MHz": 7.23}, "Co": {"Vzz_1e21_V_per_m2": -6.63, "asymmetry": 0.91, "Vzz_axis": "along ⟨100⟩", "isotope": "59Co", "quadrupole_coupling_size_MHz": 67.3, "highest_NQR_line_MHz": 13.1}, "In": {"Vzz_1e21_V_per_m2": 0.0}}}, "ground_state": {"method": "r²SCAN", "program": "dft", "energy_above_hull_meV_per_atom": 105, "magnetic_order": "none"}, "notes_on_the_results": {"notes": ["By Löwdin's projections, Co's d orbitals hold 7.94 electrons, and dxy + dx²−y² − (dxz + dyz)/2 − dz² is 0.00, with z along the axis of Vzz. These counts move charge from anions to cations, so they compare only between sites with like neighbours, and to about 0.03 electron. A positive imbalance makes Vzz more positive, but uneven p orbitals, which aren't counted, often outweigh it.", "At Zr, a coarser mesh of k-points may change the gradient by up to a quarter, or by 0.04 × 10²¹ V/m² where it is small.", "Where the asymmetry is near 1, Vzz's sign and axis say little."]}, "run_times": {"this_property": ["r²SCAN single point with electric field gradients (19 atoms, 8×8×8 k-mesh): 20 s on 16 vCPUs (Intel Xeon).", "r²SCAN single point with electric field gradients (19 atoms, 256 k-points): 51 s on 4 vCPUs (Intel Xeon).", "r²SCAN single point (19 atoms, 256 k-points): 71 s on 4 vCPUs (Intel Xeon).", "Together these used 13 vCPU-minutes."]}}